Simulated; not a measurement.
{"formula": "CuV3(PO4)6", "space_group": "R3", "property": "orbital make-up of the electronic states", "method": {"name": "r²SCAN, with Löwdin's projections of the states", "program": "our DFT code", "known_error": "In our tests on 61 crystals, our DFT code and VASP agreed within 0.05 eV on a centre and 1 point on a share nine times in ten, but another choice of orbitals often changes a share by 10 to 60% of itself, and typically moves a centre by 0.1 eV, or by 0.3 for an early metal's d and 0.7 for a metal's p."}, "notes": ["Our DFT code projects the states on free atoms' orbitals, made orthogonal by Löwdin's method, and our own script averages over energy, so counts and shares are approximate.", "A shell's centre is the mean energy of the middle 80% of its filled states, over all its element's atoms, and its marks are the means around their 10% and 90% points. Its count includes its share of the bonds, so a formally empty shell has one too.", "What a shell has below the lowest energy that is counted, as in the 2s bands of N, O and F, is left out, so its count can be short.", "Energies are from the valence-band top, and states are counted down to −12 eV. A shell may have gaps between its marks, so its centre is a mean and needn't be a level. Weight in a distant band can pull a mark far out, and the centre too.", "The shares of the highest filled and the lowest empty state are means over any states that are degenerate with them. Those within 0.3 eV can differ, since a flatter band nearby can outweigh that state.", "The rest of the states lies in shells that aren't named, such as most elements' outer s, or in no orbital, as between the atoms. Most metals' empty p shells aren't projected on, so their neighbours' counts and shares take in part of that weight.", "The remaining notes are on the crystal's structure and ground state.", "r²SCAN can choose the wrong magnetic order, or give one to a crystal that really has none."], "caution": "The crystal's structure or ground state is in some doubt; see the notes after the results.", "values": {"filled_shells": {"Cu 3d": {"electrons_per_atom": 8.8, "centre_eV": -3.36, "lower_mark_eV": -5.8, "upper_mark_eV": -1.1}, "V 3d": {"electrons_per_atom": 2.9, "centre_eV": -4.41, "lower_mark_eV": -7.9, "upper_mark_eV": -1.4}, "P 3p": {"electrons_per_atom": 1.0, "centre_eV": -5.21, "lower_mark_eV": -6.8, "upper_mark_eV": -2.0}, "O 2p": {"electrons_per_atom": 4.9, "centre_eV": -3.06, "lower_mark_eV": -6.9, "upper_mark_eV": -0.5}}, "shares_within_0.3_eV_of_the_valence_band_top_percent": {"O 2p": 94, "Cu 3d": 3, "V 3d": 1, "the rest": 1}, "shares_within_0.3_eV_of_the_conduction_band_bottom_percent": {"V 3d": 41, "O 2p": 27, "Cu 3d": 24, "P 3p": 2, "the rest": 5}, "shares_of_the_highest_filled_state_percent": {"O 2p": 90, "Cu 3d": 7, "V 3d": 1, "the rest": 2}, "shares_of_the_lowest_empty_state_percent": {"Cu 3d": 42, "O 2p": 31, "V 3d": 19, "P 3p": 2, "the rest": 7}}, "structure": {"cell": {"a": 8.246, "c": 21.459}, "sites": [["Cu", "3a", 0, 0, 0.0019], ["V", "3a", 0, 0, 0.2203], ["V", "3a", 0, 0, 0.4972], ["V", "3a", 0, 0, 0.7148], ["P", "9b", 0.0046, 0.2812, 0.1063], ["P", "9b", 0.0014, 0.7203, 0.6083], ["O", "9b", -0.0107, 0.8127, 0.5477], ["O", "9b", 0.0686, 0.2131, 0.7608], ["O", "9b", -0.0048, 0.8175, 0.2684], ["O", "9b", 0.0812, 0.2224, 0.0527], ["O", "9b", 0.1428, 0.4922, 0.116], ["O", "9b", 0.1924, 0.7333, 0.3296], ["O", "9b", 0.1556, 0.4758, 0.834], ["O", "9b", 0.1952, 0.7503, 0.6149]], "relaxed_in": "r²SCAN", "starting_structure": "a calculated one from the Materials Project"}, "ground_state": {"method": "r²SCAN", "program": "our DFT code", "energy_above_hull_meV_per_atom": 41, "magnetic_order": "antiferromagnetic"}, "notes_on_the_results": {"notes": ["The remaining notes are on the crystal's structure and ground state.", "Without a U, the gap in r²SCAN of a compound with moments on an open d shell can be several times too narrow."]}, "run_times": {"this_property": ["Our DFT code, r²SCAN single point with density of states (68 atoms, 4×4×4 k-mesh, 8×8×8 k-mesh for the density of states, spin-polarised): 11 min on 16 vCPUs (AMD EPYC)."]}}